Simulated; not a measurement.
{"formula": "Zn2Sn2As3P", "space_group": "C2", "property": "point defect", "of": {"defect": "O on P's site"}, "method": {"name": "r²SCAN+rVV10 supercell at one k-point, searched from several starting structures in PBEsol, corrected for its size, and set against HSE06's band edges", "program": "VASP 6.6.1, with our DFT code for the band edges and the permittivity, and pydefect 0.10.1 for the correction", "known_error": "Twenty donors' levels were 0.15 eV from measured ones on average, but the seven deeper than 0.1 eV were 0.4 off and the worst 1.4; formation energies were 0.5 eV off for Schottky and Frenkel pairs, nearly all in halides, and a like calculation of neutral oxygen vacancies was 0.8 eV off."}, "notes": ["Charges from +1 to −3 were calculated, in a supercell of 48 atoms whose images lie 10.8 Å apart. There, at one mean-value k-point, away from Γ, VASP relaxed 17 defect structures with PBEsol, and then, with r²SCAN+rVV10, the best at each charge that the defect held. A relaxation stops, often at its first step in the second functional, once it is predicted to gain under 4 meV more in the first or 8 meV in the second, and that gain is counted. One that runs out of steps may have up to 50 meV left. The size correction (after Kumagai and Oba) uses a static permittivity of 14.5 to 15.1 by axis.", "O₂ is taken as no richer than at 1000 K and 1 bar, and all else is at 0 K.", "Only the nearest neighbours are listed, so longer bonds may be left out."], "caution": "Some of these results are doubtful; see the notes after them.", "values": {"host_band_gap_eV": 0.97, "stable_charges": [1, -1], "further_charges_may_be_stable": true, "transition_levels": [{"charges": "+1/-1", "above_valence_band_eV": 0.48, "below_conduction_band_eV": 0.49}], "formation_energy_with_fermi_level_at_valence_band_top_eV": {"+1": 1.57, "0": 2.13, "-1": 2.53, "-2": 3.95}, "formation_energy_with_fermi_level_in_mid_gap_eV": 2.04, "growth_for_these_energies": {"favours_the_defect": "most", "chemical_potentials_from_elements_at_0_K_eV": {"O": -3.36, "P": -0.48}, "in_equilibrium_with": ["elemental Sn", "solid ZnSnAs₂ from the Materials Project", "solid Zn₃P₂ from the Materials Project", "solid Zn₃(PO₄)₂ from the Materials Project"]}, "capture_of_a_carrier": {"charge_before": 0, "captures": "hole", "zero_phonon_line_eV": 0.55, "relaxation_energy_eV": 0.14, "mean_phonon_energy_meV": 24, "huang_rhys_factor": 6.0, "classical_barrier_to_nonradiative_capture_eV": 0.3, "emission_peak_if_radiative_eV": 0.41, "emission_width_at_300_K_eV": 0.21}}, "structure": {"cell": {"a": 12.968, "b": 5.792, "c": 5.775, "beta": 116.44}, "sites": [["Zn", "4c", 0.1206, 0, 0.8604], ["Sn", "4c", 0.1244, 0.4877, 0.3776], ["As", "2a", 0, 0.7662, 0], ["As", "4c", 0.2499, 0.7416, 0.7769], ["P", "2b", 0, 0.2252, 0.5]], "relaxed_in": "r²SCAN+rVV10", "starting_structure": "a calculated one from the Open Quantum Materials Database"}, "ground_state": {"method": "r²SCAN+rVV10", "program": "our DFT code", "energy_above_hull_meV_per_atom": 2, "magnetic_order": "none"}, "notes_on_the_results": {"notes": ["Aligned by the mean electrostatic potential, HSE06's valence-band top lies 0.19 eV below r²SCAN+rVV10's, and its conduction-band bottom 0.20 eV above r²SCAN+rVV10's, whose gap is 0.58 eV with the supercell's settings. These values leave out spin–orbit coupling, which narrows the ground state's gap by 0.07 eV. Unless it is said below, a deep level stays put while those edges move, so its depth changes by that edge's shift.", "The level (+1/−1) takes more than one electron at once, but there the charge 0 lies 0.08 eV higher, so near that a negative U isn't shown.", "At a charge of +1, it has 2 Sn at 2.21 Å and 2 Zn at 2.25 to 2.29 Å, where P had 2 Zn at 2.36 Å and 2 Sn at 2.54 Å. At a charge of −1, it has 2 Zn at 2.01 Å and 1 Sn at 2.05 Å, where P had 2 Zn at 2.36 Å and 2 Sn at 2.54 Å (of which 1 Sn is now 3.00 Å away), and lies 0.8 Å off the site.", "These energies put the crystal 2 meV per atom above its competing phases of other formulas, which is within the functional's error, so it is taken as level with them, which narrows the chemical potentials' range or fixes them.", "At a charge of 0 the defect can capture a hole from the valence-band top, which frees 0.55 eV. The atoms then move, by 2.3 amu^½ Å in mass-weighted distance, and give 0.14 eV to phonons, so the emission peaks at 0.41 eV. By the forces that set off that motion, the phonons' mean energy is 24 meV, and so the Huang–Rhys factor is 6.0. That makes the band 0.14 eV wide at half its height in the cold, and 0.21 eV at 300 K. The two states' parabolas cross 0.30 eV up, which is the classical barrier to capture without light. Any error in HSE06's gap passes into these energies. This capture is at the level (+1/0), 0.55 eV above the valence-band top and 0.41 eV below the conduction-band bottom. That isn't among the levels above, since the state at a charge of 0 misses being stable by 0.08 eV where it comes nearest. In that state, with one unpaired electron and 47% of the atoms' spin on two Sn, one O and one As, it has 2 Zn at 2.12 Å and 2 Sn at 2.25 Å, where P had 2 Zn at 2.36 Å and 2 Sn at 2.54 Å. Stiff modes rule the phonons' mean energy, so the Huang–Rhys factor is a lower bound. In our tests in GaN, this method's emission peaks were 0.15 to 0.9 eV too low.", "With the Fermi level at the valence-band top, the formation energy is 5.48 eV at a charge of −3. By these runs that charge is never stable, and in a larger cell the defect may not keep it.", "The remaining notes are on the crystal's structure and ground state.", "At its size, the gap in r²SCAN+rVV10 is typically 20 to 40% too narrow, by our tests, and can be under half the real one."]}, "run_times": {"this_property": ["Our DFT code, r²SCAN single point, 2 runs (8 atoms): 11 s (48 k-points) and 22 s (200 k-points) on 4 vCPUs (AMD EPYC).", "Our DFT code, r²SCAN single point with band energies (8 atoms, 135 k-points, bands at 172 k-points): 15 s on 16 vCPUs (AMD EPYC).", "Our DFT code, r²SCAN single point with band energies, 2 runs (8 atoms): 12 s (5×5×5 k-mesh, bands at 4 k-points) and 19 s (135 k-points, bands at 5 k-points) on 4 vCPUs (AMD EPYC).", "Our DFT code, HSE06 single point with band energies (8 atoms, 75 k-points, bands at 3 k-points): 1.9 min on 16 vCPUs (AMD EPYC).", "Our DFT code, r²SCAN DFPT Γ-point phonons, permittivity and Born charges with their ground state (8 atoms, 200 k-points, further k-points of its own for the field's response): 3.7 min on 16 vCPUs (AMD EPYC).", "pydefect, finite-size charge corrections, 20 runs: 2 to 4 s each on 4 vCPUs, summing to 53 s.", "Its runs, timed or not, include those on the perfect crystal, and any on an element, but not those behind its hull of competing phases."]}}